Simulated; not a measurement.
{"formula": "Zn4Se3S", "space_group": "R3m", "property": "point defect", "of": {"defect": "Se on S's site"}, "method": {"name": "DD-RSH-CAM supercell at one k-point, with the atoms held where r²SCAN left them after a search in PBEsol, and corrected for its size", "program": "VASP 6.6.1, with our DFT code for the band gap and the permittivities, and pydefect 0.10.1 for the correction", "known_error": "This sort of defect wasn't checked systematically, but donors' levels deeper than 0.1 eV were 0.4 eV from measured ones on average, and anion vacancies' 0.2 eV."}, "notes": ["Charges from +2 to −2 were calculated, in a supercell of 56 atoms whose images lie 10.5 Å apart. There, at one mean-value k-point, away from Γ, VASP relaxed 17 defect structures with PBEsol, and then, with r²SCAN, the best at each charge that the defect held. A relaxation stops, often at its first step in the second functional, once it is predicted to gain under 4 meV more in the first or 8 meV in the second, and that gain is counted. One that runs out of steps may have up to 50 meV left. The size correction (after Kumagai and Oba) uses a static permittivity of 9.2 to 9.3 by axis.", "An electron that might trap itself beside it wasn't sought. Only the nearest neighbours are listed, so longer bonds may be left out.", "The remaining notes are on the crystal's structure and ground state.", "The gap in r²SCAN is typically 20 to 30% too narrow, by our tests."], "structure": {"cell": {"a": 3.957, "c": 38.791}, "sites": [["Zn", "3a", 0, 0, 0], ["Zn", "3a", 0, 0, 0.2482], ["Zn", "3a", 0, 0, 0.4966], ["Zn", "3a", 0, 0, 0.7448], ["Se", "3a", 0, 0, 0.3114], ["Se", "3a", 0, 0, 0.5598], ["Se", "3a", 0, 0, 0.8081], ["S", "3a", 0, 0, 0.0602]], "relaxed_in": "r²SCAN", "starting_structure": "a calculated one from the Alexandria database"}, "values": {"host_band_gap_eV": 3.1, "stable_charges": [0], "transition_levels": []}, "ground_state": {"method": "r²SCAN", "program": "our DFT code", "energy_above_hull_meV_per_atom": 9, "magnetic_order": "none"}, "notes_on_the_results": {"notes": ["VASP then ran DD-RSH-CAM on one of the defect's structures and on the perfect cell, with the atoms held. Those are the states that were stable in r²SCAN or might become so, and the hybrid hasn't tested any other charge. The valence-band top is the perfect cell's highest level, moved by r²SCAN's step from its k-point to the true top, and the gap of 3.1 eV is DD-RSH-CAM's by our DFT code. DD-RSH-CAM's share of exact exchange falls from 100% at short range to 16% at long range, which is the inverse of the crystal's electronic permittivity, and is half way between at 0.4 Å.", "The defect is neutral at every Fermi level, with no level found in the gap. No positive state was found to be stable in the gap. No negative state was found to be stable in the gap.", "Counting from the valence-band top, the study from r²SCAN's energies, in HSE06's gap of 2.5 eV, has no level in the gap.", "At a charge of 0, it has 4 Zn at 2.43 to 2.48 Å, where S had 4 Zn at 2.33 to 2.39 Å."]}, "run_times": {"this_property": ["Our DFT code, r²SCAN DFPT permittivity and Born charges with their ground state (8 atoms, 100 k-points, further k-points of its own for the field's response): 20 s on 16 vCPUs (AMD EPYC).", "Our DFT code, RPA@r²SCAN dielectric matrix at one q-point with its ground state (8 atoms, 4 k-points, 732 empty bands, 150 eV screening cutoff): 11 s on 16 vCPUs (AMD EPYC).", "Our DFT code, DD-RSH-CAM single point (8 atoms, 64 k-points): 44 s on 16 vCPUs (AMD EPYC).", "Our DFT code, r²SCAN single point (8 atoms, 64 k-points): 6 s on 4 vCPUs (Intel Xeon Platinum 8488C).", "Our DFT code, HSE06 single point (8 atoms, 64 k-points): 29 s on 16 vCPUs (AMD EPYC).", "Our DFT code, r²SCAN single point with band energies (8 atoms, 121 k-points, bands at 4 k-points): 11 s on 4 vCPUs (Intel Xeon Platinum 8488C).", "Our DFT code, r²SCAN DFPT Γ-point phonons, permittivity and Born charges with their ground state (8 atoms, 100 k-points, further k-points of its own for the field's response): 3.2 min on 4 vCPUs (AMD EPYC 7R32).", "pydefect, finite-size charge corrections, 14 runs: 2 to 3 s each on 4 vCPUs (AMD EPYC), summing to 29 s.", "Its runs, timed or not, include those on the perfect crystal, and the semilocal search for the defect's structures."]}}